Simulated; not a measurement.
{"material": "amorphous SiO₂/largely crystalline HfO₂ with an oxide layer of 50% Gd and 50% Sm", "family": "dipole layers between amorphous silica and largely crystalline hafnia", "design": {"dopant": "Sm", "codopant": "Gd", "share": 50}, "added_cations_1e14_per_cm2": {"Gd": 3.63, "Sm": 3.63}, "method": "Learned potentials made this structure. NEP89 quenched the two films, and PET-MAD relaxed them, and then, with every mass set to 25 u, melted the middle of the stack at 5000 K, held it at 3200 K for 4.5 ps, cooled it to 1400 K in 9 ps and then to 100 K, and relaxed it. r²SCAN in VASP at 420 eV (PAW, Γ point, dipole correction) then relaxed it for up to 12 steps, towards 0.12 eV/Å. Atoms tagged 0 stayed where the potentials put them, and those tagged 2 moved as one body. A threshold shift is the vacuum step of a blank, which is the same stack with a layer of HfO₂, less this stack's. The learned potential is poor for open 4f shells, so it melted Y in place of Gd, and only the DFT relaxation tells the two apart. There Gd is trivalent, with its 4f electrons held in the core, so their levels are left out of the gap. The learned potential is poor for open 4f shells, so it melted Y in place of Sm, and only the DFT relaxation tells the two apart. There Sm is trivalent, with its 4f electrons held in the core, so their levels are left out of the gap. Our DFT code has no PAW file of Eu, Gd or Yb with 4f in the core, so VASP calculated these cells. The undoped ones are our DFT code's.", "check_against_measurements": "This method missed its check: for six elements, differences between mean shifts were 0.32 V off, where 0.25 was allowed and predicting no change gives 0.44. That supports a large change's direction, and not its size. The other quantities are unchecked. Measured with Gd alone, in other stacks: about −0.35 V from a cap of unknown dose, though +0.11 V without the gate's silicon overlayer (Caraveo-Frescas et al., Applied Physics Letters, 2012). No measured shift was compared for Sm.", "limits": "There is no silicon channel, gate metal or fixed charge, and the layer was put at the interface by hand. The potentials have no explicit long-range electrostatics. PET-MAD's energies favour large dipoles more than r²SCAN's do, so it probably exaggerates differences between layers. The slab's free faces can set its gap. The melt's height is fixed by an assumed volume for each oxide, which the added thickness mostly repeats.", "note": "This is one small glass. Its step scatters from glass to glass by 0.6 to 1.2 V, depending on the layer, so only the mean of many is a prediction. A state's shares are of its weight inside VASP's PAW spheres, and another division would give other shares.", "caution": "Some of these results are doubtful; see the notes after them.", "zero_of_the_shifts": "The blank only adds HfO₂ to HfO₂, which should shift nothing, yet its vacuum step lies 0.26 ± 0.05 V from that of the stack with no layer, for an unknown cause. So the zero of these shifts is unsure by about that much, and those from the blank were mostly more negative than the measured ones.", "threshold_shift_of_all_cells_V": {"mean": -0.564, "standard_error": 0.083, "cells": 127, "mean_from_the_stack_with_no_layer": -0.296}, "r2SCAN": {"vacuum_step_hafnia_less_silica_eV": -2.676, "slab_gap_eV": 1.395, "highest_filled_state_shares": {"Si": 0.02, "O": 0.98, "Hf": 0.0, "Gd": 0.0, "Sm": 0.0}, "lowest_empty_state_shares": {"Si": 0.0, "O": 0.17, "Hf": 0.82, "Gd": 0.0, "Sm": 0.0}, "threshold_shift_V": 0.81, "largest_force_left_eV_per_angstrom": 0.128, "dopants": {"Gd": {"effective_coordination_number": 5.58, "oxygen_bond_angstrom": 2.297, "share_of_its_oxygens_on_Si": 0.52, "share_of_its_oxygens_on_Hf": 0.52}, "Sm": {"effective_coordination_number": 5.87, "oxygen_bond_angstrom": 2.364, "share_of_its_oxygens_on_Si": 0.44, "share_of_its_oxygens_on_Hf": 0.56}}, "Si_O_Si_bridges": 40, "oxygens_on_one_Si": 16, "O_O_bonds": 0}, "structure_from_the_learned_potentials": {"cell_angstrom": [10.5, 10.5, 29.0], "elements": "Si O O O O Si O Si O O O O O O O O Si O O O O Si Si O Si Si Si Si O O O O O O O O O Si O O O Si Si O O O Si O Si Si Si Si O O Si O O O O O O O Si Si O O Si Si O Si O O O O O O O Hf O O O O O O Hf Hf Hf Hf Hf Hf Hf O O Hf Hf Hf Hf Hf Hf Hf Hf Hf Hf O O O O O Hf O O O Hf O O Hf O O O O O O O O O O O O O Hf O O Hf O O O O O Hf O O O O O Gd Gd Sm O O O O O O Gd O Sm Sm O Gd Sm O O O O", "tags": "00000110011001011111111110001000100000011011111001110100100101001111111022111212111212111222212111111221221221112122111222122212221122221112211211111111111111111111", "positions_angstrom": [[9.438, 1.567, 7.256], [3.667, 6.087, 7.415], [10.252, 8.343, 5.636], [7.912, 2.169, 7.409], [0.241, 3.894, 8.537], [2.54, 3.311, 11.333], [8.607, 10.212, 14.544], [0.986, 3.529, 7.164], [6.335, 0.138, 7.17], [6.353, 6.226, 12.165], [5.297, 0.678, 11.443], [3.45, 8.221, 8.939], [4.907, 9.695, 5.279], [3.539, 9.776, 12.838], [9.073, 8.654, 8.135], [2.961, 6.674, 13.368], [1.094, 8.951, 10.773], [6.676, 2.91, 11.322], [2.007, 7.618, 11.012], [8.594, 1.887, 12.888], [7.357, 2.025, 15.243], [6.195, 7.27, 10.823], [8.211, 3.056, 11.796], [4.03, 2.942, 10.787], [1.921, 6.43, 12.121], [6.342, 1.71, 7.526], [2.511, 9.424, 8.349], [1.383, 8.343, 5.839], [4.681, 10.454, 16.644], [2.467, 2.821, 7.286], [5.47, 8.047, 7.219], [5.261, 2.635, 6.71], [9.259, 2.894, 10.584], [9.355, 0.16, 6.475], [1.267, 4.969, 6.49], [10.402, 2.577, 6.4], [9.43, 6.233, 8.876], [3.481, 10.419, 5.69], [10.253, 1.352, 8.65], [1.737, 9.949, 9.66], [5.403, 6.644, 9.518], [2.72, 5.62, 6.169], [8.605, 1.341, 14.414], [8.359, 7.017, 13.72], [5.834, 1.857, 9.087], [5.389, 8.539, 11.394], [3.236, 3.016, 14.109], [7.583, 8.795, 5.89], [6.082, 9.27, 6.355], [5.439, 2.078, 10.646], [5.077, 9.825, 12.365], [9.052, 7.632, 9.404], [2.229, 6.995, 5.405], [1.396, 2.567, 10.465], [9.071, 9.065, 6.546], [2.196, 9.582, 5.12], [0.496, 6.698, 12.878], [1.453, 8.596, 7.445], [3.56, 4.339, 5.502], [7.685, 7.739, 10.377], [3.37, 10.364, 7.331], [10.058, 8.41, 10.526], [4.518, 7.212, 8.228], [3.714, 2.834, 6.189], [10.391, 5.259, 15.435], [6.952, 5.064, 14.573], [3.501, 0.966, 16.29], [7.594, 5.719, 13.185], [5.678, 8.528, 20.306], [0.022, 2.687, 9.609], [2.348, 2.513, 12.812], [3.457, 1.497, 5.259], [0.31, 9.784, 21.853], [3.814, 2.01, 22.061], [4.288, 4.087, 13.696], [1.14, 4.251, 17.695], [5.47, 0.368, 19.44], [7.312, 0.538, 23.442], [5.658, 3.24, 20.353], [7.308, 9.784, 21.855], [3.647, 4.558, 18.89], [7.104, 5.49, 17.668], [1.744, 2.902, 20.237], [5.56, 6.944, 23.873], [8.554, 1.916, 18.312], [3.812, 0.536, 23.441], [0.217, 3.435, 16.084], [7.014, 4.455, 19.657], [3.141, 4.398, 16.983], [2.061, 8.375, 22.338], [9.061, 3.128, 22.357], [9.059, 4.502, 23.827], [2.062, 1.688, 23.877], [5.859, 7.123, 17.919], [5.561, 8.374, 22.337], [0.605, 0.841, 19.876], [0.388, 4.388, 19.602], [7.359, 9.742, 19.697], [6.86, 3.756, 16.197], [3.594, 6.203, 20.021], [3.955, 9.489, 19.692], [7.31, 5.794, 23.452], [3.81, 5.795, 23.452], [5.009, 4.388, 16.28], [9.06, 6.943, 23.873], [5.559, 9.749, 23.805], [0.064, 7.749, 17.242], [2.059, 4.502, 23.826], [5.562, 3.126, 22.358], [3.04, 6.147, 16.079], [2.612, 0.507, 19.649], [9.033, 8.442, 20.216], [0.31, 5.794, 23.451], [10.075, 1.733, 15.105], [3.809, 4.534, 21.872], [0.312, 0.538, 23.441], [2.027, 0.295, 16.1], [9.641, 5.961, 19.033], [6.025, 9.762, 13.667], [0.31, 4.536, 21.871], [5.56, 4.503, 23.826], [7.311, 4.536, 21.872], [2.208, 8.318, 20.278], [0.311, 2.013, 22.062], [9.064, 9.747, 23.806], [2.06, 6.944, 23.871], [8.899, 3.7, 16.932], [3.811, 7.258, 22.056], [0.31, 7.257, 22.054], [9.061, 8.373, 22.338], [6.794, 2.95, 18.145], [8.257, 0.248, 17.338], [2.063, 3.127, 22.358], [9.062, 1.686, 23.879], [7.31, 7.257, 22.055], [7.313, 2.012, 22.063], [5.765, 7.542, 15.984], [0.438, 9.736, 18.766], [0.272, 7.76, 19.347], [5.564, 1.687, 23.88], [2.062, 9.749, 23.806], [1.572, 5.986, 19.856], [8.98, 3.493, 20.018], [3.806, 9.783, 21.853], [1.937, 0.151, 13.706], [6.524, 9.712, 15.72], [1.318, 6.914, 14.961], [5.682, 5.956, 19.781], [0.567, 8.971, 14.669], [0.091, 1.847, 18.153], [3.746, 1.587, 14.746], [3.463, 2.256, 17.304], [2.14, 3.525, 15.249], [3.962, 2.269, 19.448], [8.839, 0.753, 19.943], [9.089, 6.164, 16.949], [10.444, 10.032, 16.582], [8.42, 4.524, 12.469], [4.745, 6.055, 14.519], [9.578, 8.591, 12.977], [0.762, 9.848, 12.085], [2.207, 4.907, 11.512], [7.205, 8.499, 18.067], [3.973, 7.638, 18.591]]}, "structure_after_r2SCAN": {"cell_angstrom": [10.5, 10.5, 29.0], "elements": "Si O O O O Si O Si O O O O O O O O Si O O O O Si Si O Si Si Si Si O O O O O O O O O Si O O O Si Si O O O Si O Si Si Si Si O O Si O O O O O O O Si Si O O Si Si O Si O O O O O O O Hf O O O O O O Hf Hf Hf Hf Hf Hf Hf O O Hf Hf Hf Hf Hf Hf Hf Hf Hf Hf O O O O O Hf O O O Hf O O Hf O O O O O O O O O O O O O Hf O O Hf O O O O O Hf O O O O O Gd Gd Sm O O O O O O Gd O Sm Sm O Gd Sm O O O O", "tags": "00000110011001011111111110001000100000011011111001110100100101001111111022111212111212111222212111111221221221112122111222122212221122221112211211111111111111111111", "positions_angstrom": [[9.438, 1.567, 7.256], [3.667, 6.087, 7.415], [10.252, 8.343, 5.636], [7.912, 2.169, 7.409], [0.241, 3.894, 8.537], [2.493, 3.339, 11.223], [8.422, 10.276, 14.573], [0.986, 3.529, 7.164], [6.335, 0.138, 7.17], [6.385, 6.358, 12.207], [5.184, 0.774, 11.421], [3.45, 8.221, 8.939], [4.907, 9.695, 5.279], [3.47, 9.753, 12.766], [9.073, 8.654, 8.135], [2.873, 6.679, 13.169], [1.059, 9.016, 10.675], [6.573, 3.03, 11.233], [1.959, 7.68, 10.885], [8.367, 1.861, 12.756], [7.135, 2.027, 15.13], [6.211, 7.339, 10.803], [8.109, 3.102, 11.7], [3.969, 3.012, 10.637], [1.822, 6.451, 11.935], [6.342, 1.71, 7.526], [2.511, 9.424, 8.349], [1.383, 8.343, 5.839], [4.307, 10.412, 16.785], [2.467, 2.821, 7.286], [5.47, 8.047, 7.219], [5.261, 2.635, 6.71], [9.194, 2.915, 10.538], [9.355, 0.16, 6.475], [1.267, 4.969, 6.49], [10.402, 2.577, 6.4], [9.43, 6.233, 8.876], [3.481, 10.419, 5.69], [10.253, 1.352, 8.65], [1.756, 10.028, 9.621], [5.435, 6.675, 9.522], [2.72, 5.62, 6.169], [8.398, 1.388, 14.299], [8.427, 6.993, 13.868], [5.824, 1.833, 9.071], [5.395, 8.626, 11.317], [3.244, 3.046, 14.002], [7.583, 8.795, 5.89], [6.082, 9.27, 6.355], [5.366, 2.143, 10.577], [5.0, 9.889, 12.285], [9.058, 7.614, 9.361], [2.229, 6.995, 5.405], [1.326, 2.536, 10.461], [9.071, 9.065, 6.546], [2.196, 9.582, 5.12], [0.385, 6.744, 12.659], [1.453, 8.596, 7.445], [3.56, 4.339, 5.502], [7.738, 7.789, 10.462], [3.37, 10.364, 7.331], [10.039, 8.485, 10.424], [4.518, 7.212, 8.228], [3.714, 2.834, 6.189], [10.303, 5.259, 15.191], [6.946, 5.123, 14.549], [3.305, 1.055, 16.21], [7.616, 5.761, 13.184], [5.58, 8.688, 19.91], [-0.024, 2.694, 9.587], [2.375, 2.526, 12.7], [3.457, 1.497, 5.259], [0.209, 9.981, 21.52], [3.714, 2.207, 21.728], [4.289, 4.102, 13.521], [1.03, 4.328, 17.467], [5.378, 0.572, 19.238], [7.212, 0.735, 23.109], [5.554, 3.473, 20.069], [7.208, 9.981, 21.522], [3.511, 4.789, 18.644], [6.904, 5.58, 17.456], [1.611, 3.086, 19.939], [5.46, 7.142, 23.54], [8.451, 2.131, 18.199], [3.712, 0.733, 23.107], [0.099, 3.484, 15.9], [6.899, 4.682, 19.392], [3.008, 4.519, 16.774], [1.96, 8.572, 22.004], [8.961, 3.325, 22.024], [8.959, 4.699, 23.494], [1.962, 1.885, 23.544], [5.765, 7.259, 17.773], [5.461, 8.572, 22.004], [0.486, 0.943, 19.611], [0.246, 4.596, 19.308], [7.301, 9.927, 19.331], [6.686, 3.766, 16.06], [3.43, 6.471, 19.725], [3.892, 9.717, 19.206], [7.21, 5.991, 23.119], [3.71, 5.992, 23.118], [4.853, 4.386, 16.051], [8.96, 7.141, 23.54], [5.459, 9.946, 23.471], [-0.078, 7.835, 16.952], [1.958, 4.699, 23.493], [5.462, 3.324, 22.025], [2.994, 6.248, 15.883], [2.483, 0.636, 19.385], [8.909, 8.597, 19.908], [0.21, 5.991, 23.117], [9.869, 1.832, 14.917], [3.709, 4.732, 21.539], [0.211, 0.735, 23.108], [1.83, 0.474, 15.895], [9.468, 6.085, 18.71], [5.962, 9.85, 13.576], [0.21, 4.733, 21.538], [5.46, 4.7, 23.493], [7.211, 4.734, 21.538], [2.179, 8.428, 19.957], [0.211, 2.21, 21.729], [8.963, 9.944, 23.472], [1.959, 7.141, 23.538], [8.756, 3.762, 16.687], [3.711, 7.455, 21.723], [0.21, 7.455, 21.721], [8.961, 8.57, 22.005], [6.679, 3.089, 17.976], [7.834, 0.411, 17.454], [1.962, 3.324, 22.024], [8.962, 1.884, 23.546], [7.21, 7.454, 21.722], [7.213, 2.209, 21.73], [5.684, 7.637, 15.812], [0.324, 9.822, 18.546], [0.113, 7.847, 19.018], [5.464, 1.884, 23.547], [1.962, 9.946, 23.473], [1.413, 6.174, 19.533], [8.858, 3.642, 19.754], [3.706, 9.98, 21.52], [1.842, 0.27, 13.526], [6.306, 9.843, 15.683], [1.197, 7.032, 14.788], [5.533, 6.137, 19.568], [0.421, 9.125, 14.428], [-0.065, 1.903, 17.831], [3.768, 1.623, 14.694], [3.302, 2.386, 17.138], [2.068, 3.561, 15.06], [3.817, 2.473, 19.263], [8.826, 0.928, 19.776], [8.759, 6.358, 16.388], [10.241, 10.167, 16.343], [8.365, 4.544, 12.429], [4.679, 6.138, 14.319], [9.352, 8.69, 12.706], [0.666, 9.941, 11.941], [2.124, 4.926, 11.356], [7.195, 8.564, 17.754], [3.86, 7.786, 18.239]]}, "notes_on_the_results": {"known_limit": "Where our DFT code holds a lanthanide's 4f shell in the core, it uses pslibrary's PAW files with an added f projector. That projector was set by agreement with VASP, so a repeat in VASP isn't wholly independent. "}, "run_times": ["melt and quench of 2 cells with the learned potential PET-MAD, 64 runs (164 atoms): 3,923 to 6,856 s each on 4 vCPUs (AMD EPYC).", "r²SCAN relaxation in VASP, 127 runs (164 atoms): 1,276 to 7,498 s each on 16 vCPUs (AMD EPYC, Intel Xeon).", "HSE06 single point in VASP, 4 runs (164 atoms): 1,474 to 2,266 s each on 16 vCPUs (AMD EPYC)."]}